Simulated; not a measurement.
{"material": "amorphous SiO₂/largely crystalline HfO₂ with an oxide layer of 75% Ge and 25% In", "family": "dipole layers between amorphous silica and largely crystalline hafnia", "design": {"dopant": "In", "codopant": "Ge", "share": 75}, "added_cations_1e14_per_cm2": {"Ge": 5.44, "In": 1.81}, "method": "Learned potentials made this structure. NEP89 quenched the two films, and PET-MAD relaxed them, and then, with every mass set to 25 u, melted the middle of the stack at 5000 K, held it at 3200 K for 4.5 ps, cooled it to 1400 K in 9 ps and then to 100 K, and relaxed it. r²SCAN at 500 eV (PAW, Γ point, dipole correction) then relaxed it for up to 12 steps, towards 0.12 eV/Å. Atoms tagged 0 stayed where the potentials put them, and those tagged 2 moved as one body. The undoped stacks' and crystalline oxides' values were calculated beforehand in the DFT code, with the same PAW files. A threshold shift is the vacuum step of a blank, which is the same stack with a layer of HfO₂, less this stack's.", "check_against_measurements": "This method missed its check: for six elements, differences between mean shifts were 0.32 V off, where 0.25 was allowed and predicting no change gives 0.44. That supports a large change's direction, and not its size. The other quantities are unchecked. No measured shift was compared for Ge. No measured shift was compared for In.", "limits": "There is no silicon channel, gate metal or fixed charge, and the layer was put at the interface by hand. The potentials have no explicit long-range electrostatics. PET-MAD's energies favour large dipoles more than r²SCAN's do, so it probably exaggerates differences between layers. The slab's free faces can set its gap. The melt's height is fixed by an assumed volume for each oxide, which the added thickness mostly repeats.", "note": "This is one small glass. Its step scatters from glass to glass by 0.6 to 1.2 V, depending on the layer, so only the mean of many is a prediction. A state's shares are as the DFT code divides it among the atoms, and another division would give other shares.", "zero_of_the_shifts": "The blank only adds HfO₂ to HfO₂, which should shift nothing, yet its vacuum step lies 0.26 ± 0.05 V from that of the stack with no layer, for an unknown cause. So the zero of these shifts is unsure by about that much, and those from the blank were mostly more negative than the measured ones. This layer's mean shift is negative from the blank and positive from the stack with no layer, so the calculation doesn't show which way it moves a threshold.", "threshold_shift_of_all_cells_V": {"mean": -0.107, "standard_error": 0.071, "cells": 124, "mean_from_the_stack_with_no_layer": 0.168}, "r2SCAN": {"vacuum_step_hafnia_less_silica_eV": -1.724, "slab_gap_eV": 3.859, "highest_filled_state_shares": {"Si": 0.0, "O": 0.94, "Hf": 0.04, "Ge": 0.01, "In": 0.01}, "lowest_empty_state_shares": {"Si": 0.01, "O": 0.58, "Hf": 0.15, "Ge": 0.1, "In": 0.16}, "threshold_shift_V": 0.251, "largest_force_left_eV_per_angstrom": 0.09, "dopants": {"Ge": {"effective_coordination_number": 3.93, "oxygen_bond_angstrom": 1.755, "share_of_its_oxygens_on_Si": 0.19, "share_of_its_oxygens_on_Hf": 0.57}, "In": {"effective_coordination_number": 4.69, "oxygen_bond_angstrom": 2.109, "share_of_its_oxygens_on_Si": 0.0, "share_of_its_oxygens_on_Hf": 0.8}}, "Si_O_Si_bridges": 46, "oxygens_on_one_Si": 4, "O_O_bonds": 0}, "structure_from_the_learned_potentials": {"cell_angstrom": [10.5, 10.5, 29.0], "elements": "Si Si O O O O O Si O O Si O O O Si O O O Si O O Si Si O O O O Si O O O O Si O Si O Si O Si O O O O O Si O Si Si Si O O Si Si O O O O O O Si O O O O O Si O Si Si O Si O O O O Hf O Hf Hf Hf O O O O O O Hf Hf Hf O O O Hf Hf Hf O O O O O Hf O O O O Hf Hf O O Hf O Hf O O O Hf Hf O O O Hf Hf O O Hf O Hf Hf O Hf O Hf O O O O O O O O O O O O O O O O O O Ge Ge O Ge O O O O Ge Ge O O O In Ge In O", "tags": "00011101010000001100100100011011000111101101111110000000010110110001011022212212211211211212211211212222111122221212121212111122212211111111222211111111111111111111111", "positions_angstrom": [[7.484, 8.54, 6.142], [7.099, 0.85, 6.131], [1.597, 6.34, 5.8], [5.426, 0.073, 11.86], [4.295, 6.281, 10.828], [8.227, 10.18, 11.42], [4.735, 9.194, 8.809], [1.587, 8.878, 12.448], [6.748, 2.186, 5.264], [0.096, 0.946, 11.068], [2.865, 2.581, 6.267], [6.34, 3.605, 7.375], [8.898, 7.745, 6.189], [1.711, 3.65, 5.83], [1.023, 4.974, 6.442], [5.766, 0.5, 7.031], [2.923, 1.825, 15.913], [7.992, 4.676, 11.93], [5.43, 6.338, 5.906], [4.28, 2.982, 5.627], [7.102, 2.094, 11.503], [6.027, 9.98, 8.281], [9.657, 0.68, 7.961], [10.06, 3.34, 11.412], [5.428, 6.012, 7.521], [2.886, 7.628, 7.757], [1.308, 4.886, 8.044], [5.02, 4.841, 10.643], [1.73, 6.155, 10.171], [9.919, 5.189, 6.25], [6.614, 0.341, 9.52], [10.17, 5.95, 12.598], [6.574, 5.019, 8.158], [10.076, 2.051, 8.755], [5.82, 3.424, 5.834], [1.643, 2.909, 10.045], [6.836, 0.524, 11.117], [3.863, 1.783, 13.16], [2.872, 7.035, 10.847], [6.456, 7.503, 5.476], [3.617, 1.327, 10.448], [9.797, 5.37, 10.026], [7.07, 8.876, 7.69], [2.435, 7.479, 12.314], [6.959, 3.501, 12.322], [6.365, 4.967, 9.736], [9.544, 4.874, 11.551], [3.875, 0.677, 11.954], [9.747, 10.105, 10.773], [3.097, 2.569, 7.867], [2.08, 8.963, 5.671], [1.762, 10.338, 6.501], [2.645, 7.499, 6.152], [8.332, 1.097, 7.151], [2.472, 10.2, 7.945], [7.482, 9.965, 5.331], [10.321, 6.966, 8.2], [2.749, 8.51, 10.147], [4.007, 6.961, 5.463], [0.56, 5.85, 9.135], [2.668, 10.119, 12.355], [2.395, 1.121, 5.746], [9.556, 10.032, 9.139], [4.036, 3.86, 9.859], [0.201, 0.15, 6.831], [9.241, 6.435, 7.079], [7.943, 5.784, 7.771], [0.168, 2.348, 10.285], [3.154, 8.936, 8.679], [0.258, 8.997, 11.432], [3.116, 2.601, 9.507], [5.884, 4.93, 5.178], [5.565, 4.18, 21.805], [5.568, 7.68, 21.799], [8.093, 0.686, 22.0], [0.118, 7.558, 19.628], [8.09, 7.685, 21.996], [4.309, 0.68, 23.383], [2.909, 9.12, 18.494], [9.558, 4.182, 23.394], [2.839, 7.677, 21.99], [9.202, 7.595, 18.076], [7.162, 0.802, 18.307], [0.318, 0.693, 21.801], [9.32, 2.182, 19.275], [9.313, 5.965, 19.996], [4.31, 4.178, 23.388], [5.564, 7.825, 19.779], [9.248, 9.81, 15.351], [5.599, 2.432, 23.762], [4.472, 9.208, 17.154], [0.314, 4.18, 21.812], [9.559, 7.683, 23.383], [0.317, 4.373, 16.228], [5.637, 0.728, 19.679], [3.159, 2.426, 23.817], [4.353, 9.666, 19.824], [4.802, 5.262, 17.869], [0.35, 9.435, 23.746], [6.871, 9.429, 20.096], [1.727, 9.431, 22.278], [0.316, 7.679, 21.801], [2.843, 0.683, 21.992], [3.16, 9.428, 23.804], [9.662, 10.339, 17.407], [0.294, 0.552, 19.28], [5.429, 4.067, 19.546], [1.358, 2.387, 19.916], [8.409, 5.938, 23.816], [9.562, 0.684, 23.386], [5.569, 0.69, 21.803], [1.723, 2.43, 22.291], [1.455, 5.868, 20.087], [5.598, 9.431, 23.75], [1.594, 7.539, 18.087], [6.975, 5.933, 22.288], [2.599, 2.537, 18.243], [8.09, 4.183, 22.008], [3.376, 4.072, 19.507], [3.16, 5.933, 23.814], [2.814, 5.777, 18.524], [6.977, 9.435, 22.286], [2.061, 4.406, 17.223], [8.324, 2.441, 16.357], [8.174, 9.343, 18.359], [4.538, 2.036, 18.634], [4.307, 7.678, 23.378], [1.722, 5.927, 22.29], [8.411, 9.434, 23.814], [8.025, 5.883, 18.225], [0.349, 5.935, 23.762], [6.975, 2.434, 22.293], [2.097, 0.459, 18.238], [0.335, 6.046, 15.281], [7.131, 3.253, 13.918], [1.517, 9.334, 20.093], [3.78, 7.32, 19.317], [6.483, 5.916, 20.016], [7.357, 9.395, 16.335], [9.571, 9.478, 19.824], [8.411, 2.433, 23.822], [5.598, 5.932, 23.755], [0.351, 2.43, 23.765], [2.839, 4.179, 22.005], [7.132, 3.859, 18.357], [0.88, 8.485, 13.863], [6.514, 2.455, 20.293], [6.626, 7.716, 18.042], [8.963, 8.036, 14.508], [8.209, 0.604, 14.304], [4.241, 2.328, 14.797], [8.019, 2.356, 18.097], [0.542, 0.189, 15.056], [1.132, 1.67, 15.613], [5.501, 4.174, 12.034], [9.676, 4.613, 17.842], [5.66, 1.471, 15.433], [5.363, 7.265, 15.327], [7.313, 1.895, 15.006], [5.871, 8.424, 16.456], [0.574, 3.074, 14.743], [7.581, 5.618, 16.358], [4.383, 4.029, 14.945], [5.647, 5.29, 15.888], [10.303, 7.056, 13.984], [10.334, 4.111, 19.793], [0.686, 2.268, 17.241]]}, "structure_after_r2SCAN": {"cell_angstrom": [10.5, 10.5, 29.0], "elements": "Si Si O O O O O Si O O Si O O O Si O O O Si O O Si Si O O O O Si O O O O Si O Si O Si O Si O O O O O Si O Si Si Si O O Si Si O O O O O O Si O O O O O Si O Si Si O Si O O O O Hf O Hf Hf Hf O O O O O O Hf Hf Hf O O O Hf Hf Hf O O O O O Hf O O O O Hf Hf O O Hf O Hf O O O Hf Hf O O O Hf Hf O O Hf O Hf Hf O Hf O Hf O O O O O O O O O O O O O O O O O O Ge Ge O Ge O O O O Ge Ge O O O In Ge In O", "tags": "00011101010000001100100100011011000111101101111110000000010110110001011022212212211211211212211211212222111122221212121212111122212211111111222211111111111111111111111", "positions_angstrom": [[7.484, 8.54, 6.142], [7.099, 0.85, 6.131], [1.597, 6.34, 5.8], [5.33, 0.017, 11.819], [4.236, 6.259, 10.702], [8.18, 10.182, 11.42], [4.735, 9.194, 8.809], [1.511, 8.763, 12.47], [6.748, 2.186, 5.264], [0.07, 0.914, 11.074], [2.865, 2.581, 6.267], [6.34, 3.605, 7.375], [8.898, 7.745, 6.189], [1.711, 3.65, 5.83], [1.023, 4.974, 6.442], [5.766, 0.5, 7.031], [2.269, 1.599, 15.552], [7.957, 4.586, 11.962], [5.43, 6.338, 5.906], [4.28, 2.982, 5.627], [6.967, 2.084, 11.492], [6.027, 9.98, 8.281], [9.657, 0.68, 7.961], [10.048, 3.313, 11.397], [5.428, 6.012, 7.521], [2.886, 7.628, 7.757], [1.308, 4.886, 8.044], [4.972, 4.826, 10.593], [1.642, 6.144, 10.19], [9.919, 5.189, 6.25], [6.596, 0.342, 9.521], [10.098, 5.968, 12.471], [6.574, 5.019, 8.158], [10.076, 2.051, 8.755], [5.82, 3.424, 5.834], [1.642, 2.87, 10.066], [6.764, 0.498, 11.128], [3.641, 1.786, 12.901], [2.821, 7.014, 10.806], [6.456, 7.503, 5.476], [3.526, 1.157, 10.312], [9.726, 5.288, 9.958], [7.07, 8.876, 7.69], [2.428, 7.416, 12.29], [6.829, 3.491, 12.303], [6.344, 4.945, 9.73], [9.482, 4.824, 11.5], [3.755, 0.558, 11.837], [9.703, 10.084, 10.78], [3.097, 2.569, 7.867], [2.08, 8.963, 5.671], [1.762, 10.338, 6.501], [2.645, 7.499, 6.152], [8.332, 1.097, 7.151], [2.472, 10.2, 7.945], [7.482, 9.965, 5.331], [10.321, 6.966, 8.2], [2.712, 8.5, 10.132], [4.007, 6.961, 5.463], [0.513, 5.816, 9.126], [2.579, 10.02, 12.365], [2.395, 1.121, 5.746], [9.538, 10.03, 9.139], [4.051, 3.743, 9.882], [0.201, 0.15, 6.831], [9.241, 6.435, 7.079], [7.943, 5.784, 7.771], [0.163, 2.315, 10.288], [3.154, 8.936, 8.679], [0.182, 8.952, 11.463], [3.092, 2.527, 9.489], [5.884, 4.93, 5.178], [4.76, 3.895, 21.548], [4.763, 7.395, 21.541], [7.288, 0.402, 21.742], [-0.639, 7.293, 19.363], [7.285, 7.4, 21.739], [3.504, 0.395, 23.125], [2.151, 8.881, 18.238], [8.754, 3.898, 23.137], [2.034, 7.392, 21.732], [8.456, 7.347, 17.836], [6.418, 0.538, 18.081], [-0.487, 0.408, 21.544], [8.592, 1.925, 19.079], [8.533, 5.711, 19.748], [3.505, 3.893, 23.13], [4.785, 7.55, 19.523], [8.535, 9.711, 15.176], [4.794, 2.147, 23.505], [3.758, 9.008, 16.936], [-0.49, 3.895, 21.554], [8.754, 7.398, 23.126], [-0.435, 4.15, 15.98], [4.858, 0.461, 19.416], [2.354, 2.141, 23.56], [3.576, 9.404, 19.588], [4.072, 5.05, 17.614], [-0.454, 9.15, 23.488], [6.086, 9.156, 19.842], [0.922, 9.146, 22.021], [-0.488, 7.394, 21.543], [2.038, 0.398, 21.734], [2.355, 9.143, 23.546], [8.964, 10.106, 17.249], [-0.47, 0.269, 19.073], [4.658, 3.799, 19.284], [0.61, 2.135, 19.676], [7.604, 5.653, 23.558], [8.757, 0.399, 23.128], [4.765, 0.405, 21.546], [0.918, 2.145, 22.034], [0.677, 5.59, 19.808], [4.793, 9.146, 23.492], [0.841, 7.301, 17.823], [6.17, 5.648, 22.03], [1.832, 2.298, 18.015], [7.285, 3.898, 21.751], [2.626, 3.852, 19.256], [2.355, 5.648, 23.556], [2.068, 5.537, 18.24], [6.172, 9.15, 22.029], [1.308, 4.163, 16.98], [7.776, 2.104, 16.222], [7.428, 9.077, 18.15], [3.771, 1.794, 18.395], [3.503, 7.393, 23.12], [0.918, 5.642, 22.033], [7.607, 9.149, 23.557], [7.27, 5.632, 17.989], [-0.456, 5.65, 23.504], [6.17, 2.149, 22.036], [1.336, 0.219, 18.018], [-0.23, 5.903, 15.204], [6.812, 3.23, 13.904], [0.745, 9.054, 19.836], [2.994, 7.084, 19.074], [5.709, 5.644, 19.769], [6.666, 9.156, 16.1], [8.791, 9.203, 19.624], [7.606, 2.148, 23.564], [4.794, 5.647, 23.497], [-0.454, 2.145, 23.507], [2.034, 3.894, 21.748], [6.367, 3.587, 18.079], [0.844, 8.278, 13.879], [5.754, 2.181, 20.028], [5.873, 7.473, 17.792], [8.713, 8.023, 14.217], [7.433, 0.425, 14.073], [3.636, 2.251, 14.584], [7.284, 2.09, 17.916], [-0.2, 0.048, 14.761], [0.48, 1.518, 15.269], [5.422, 4.253, 12.028], [8.928, 4.366, 17.604], [5.054, 1.537, 15.376], [4.678, 7.104, 15.046], [6.708, 1.777, 14.852], [5.149, 8.235, 16.214], [-0.094, 2.934, 14.434], [6.907, 5.404, 16.101], [3.64, 3.954, 14.71], [4.962, 5.144, 15.632], [10.101, 7.02, 13.893], [9.591, 3.87, 19.536], [0.018, 2.056, 16.91]]}, "run_times": ["melt and quench of 2 cells with the learned potential PET-MAD, 64 runs (167 atoms): 2,345 to 8,513 s each on 4 vCPUs (AMD EPYC, Intel Xeon).", "r²SCAN relaxation, 126 runs (167 atoms): 116 to 744 s each on 16 vCPUs (AMD EPYC, Intel Xeon).", "HSE06 single point, 4 runs (167 atoms): 436 to 985 s each on 16 vCPUs (AMD EPYC, Intel Xeon).", "r²SCAN relaxation (167 atoms): 988 s on 16 vCPUs (Intel Xeon)."]}